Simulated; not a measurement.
{"material": "HfO2 with Sn on 3.12% of the cation sites, stress-free", "series": ["HfO2 with 1 X on cation sites, in a cell of 32 formula units, stress-free: the element X changes", "HfO2 with n Sn on cation sites, in a cell of 32 formula units, stress-free: the number n changes"], "method": "Plane-wave PAW DFT in our DFT code, with static nuclei, in a neutral periodic cell of 32 formula units, Hf31SnO64. Structures were searched with the learned potential PET-MAD, which also proposed the steps, and relaxed on r²SCAN+rVV10's forces at the k-point (¼, ¼, ¼). Values in r²SCAN, PBEsol and LDA are each relaxed again in that functional, on its own lattice, and HSE06's are single points on the r²SCAN+rVV10 structures. Energies, gaps and charges are taken on four k-points that include Γ, after a search for lower electronic states, which also tries spin in the main method, and in the others if the gap is narrow. A gap is between the last filled and the first empty level there, a defect's included. The smooth cutoff is centred at 570 eV, or 510 eV in HSE06. The cell's edges are free and its angles held, but for the monoclinic phase's own. The polar phase's long axis is a, its polar and spacer layers alternate along b, and its polar axis is c. Space groups are those of the pure oxides. Each phase was tested for a plateau by relaxing its atoms further, towards 0.001 eV/Å, and then its cell if they moved, and any fall of over 0.5 meV per formula unit was kept. The cations are in one fixed quasi-random arrangement. Coordinations are Hoppe's effective ones, with their weighted bond lengths. The search for the tetragonal phase leans against forms in which Hf and Zr lose their eighth bond, and of two searches for a sevenfold phase, one that keeps it whole is preferred to one that half collapses. Two cells' levels are lined up by the mean electrostatic potential at their O atoms. There is no vibrational, surface or interface energy.", "known_errors": ["The checks against measurements give mean differences, for r²SCAN+rVV10 unless another method is named. Our marks were set beforehand. A value's is in brackets, and changes between compositions or stresses have to be within 50% of their size, with 80% going the right way.", "The polar phase's lattice constants, against measured ones of HfO2 with Ce, Y or Zr and of ZrO2: 0.6% off on 16 values (mark 1%). This met our marks.", "The HSE06 gap, against a film of Hf0.5Zr0.5O2: 6% too high on 1 value (mark 10%). This met our marks.", "The tetragonal phase's energy over the monoclinic's at 0 K, against the heats of that change in hot HfO2 and ZrO2: 28% too high on 2 values (mark 30%); the change is 98% off. This missed our marks.", "Whether the dopants with which one lab found a high remanent polarisation (Y, La, Sr, Ba, Nd, Sm and Er) favour polar over monoclinic HfO2, at 6.25%, more than those with a low one (Al, Ga, In, Mg, Co and Ni): 42 of 42 pairs go the right way. This met our marks. The order within either group wasn't tested.", "Which way HfO2's phases move with more Y, Sr, Ba, Mg or Ce, against experiment: 5 of 6 go the right way. This met our marks. The wrong one is Mg's.", "Other dopants weren't checked, nor the effects of vacancies or strain.", "VASP's r²SCAN+rVV10 differs by 6% on 23 energies (of 36 meV per formula unit on average).", "In undoped crystals, on 33 energies (of 47 meV per formula unit on average), the differences from the RPA are 6% for r²SCAN+rVV10, 33% for r²SCAN, 13% for PBEsol, 35% for LDA and 50% for HSE06.", "A doped cell's stress-free phases are searched twice, the second time harder. So a lower form may remain.", "Another quasi-random arrangement of the dopants changed 84 energies between phases by 24% on average, and 28 meV per formula unit at most."], "energy_over_the_polar_phase_meV_per_formula_unit": {"monoclinic (P2₁/c)": {"r²SCAN+rVV10": -41.9, "r²SCAN": -59.4, "PBEsol": -58.1, "LDA": -46.9, "HSE06": -67.3, "methods_agree_on_the_sign": "yes"}, "antipolar orthorhombic (Pbca)": {"r²SCAN+rVV10": -19.1, "r²SCAN": -15.1, "PBEsol": -16.1, "LDA": -18.2, "HSE06": -12.3, "methods_agree_on_the_sign": "yes"}, "tetragonal (P4₂/nmc)": {"r²SCAN+rVV10": 78.5, "r²SCAN": 78.0, "PBEsol": 72.1, "LDA": 65.7, "HSE06": 72.9, "methods_agree_on_the_sign": "yes"}, "non-polar orthorhombic (Pbcn)": {"r²SCAN+rVV10": 53.9, "r²SCAN": 9.1, "PBEsol": 52.0, "LDA": 110.9, "HSE06": -16.3, "methods_agree_on_the_sign": "no"}}, "lowest_of_these": {"r²SCAN+rVV10": "monoclinic", "r²SCAN": "monoclinic", "PBEsol": "monoclinic", "LDA": "monoclinic", "HSE06": "monoclinic"}, "changes": {"from": "HfO2, stress-free", "the monoclinic (P2₁/c) phase's energy over the polar phase's, in meV per formula unit": {"r²SCAN+rVV10": 2.3, "r²SCAN": 2.3, "PBEsol": 2.7, "LDA": 2.7, "HSE06": 2.0, "methods_agree_on_the_sign": "too close to tell"}, "the antipolar orthorhombic (Pbca) phase's energy over the polar phase's, in meV per formula unit": {"r²SCAN+rVV10": 0.7, "r²SCAN": 0.9, "PBEsol": 0.6, "LDA": 0.4, "HSE06": 1.1, "methods_agree_on_the_sign": "too close to tell"}, "the tetragonal (P4₂/nmc) phase's energy over the polar phase's, in meV per formula unit": {"r²SCAN+rVV10": -2.8, "r²SCAN": -4.7, "PBEsol": -3.2, "LDA": -2.6, "HSE06": -4.3, "methods_agree_on_the_sign": "yes"}, "the non-polar orthorhombic (Pbcn) phase's energy over the polar phase's, in meV per formula unit": {"r²SCAN+rVV10": -12.0, "r²SCAN": -11.3, "PBEsol": -10.6, "LDA": -12.1, "HSE06": -12.2, "methods_agree_on_the_sign": "yes"}, "the polar phase's gap, in eV": {"r²SCAN+rVV10": -0.47, "r²SCAN": -0.49, "PBEsol": -0.59, "LDA": -0.51, "HSE06": -0.53, "methods_agree_on_the_sign": "yes"}, "the polar phase's last filled and first empty levels, in eV": {"HSE06": [0.0, -0.53]}}, "phases": {"polar orthorhombic (Pca2₁)": {"search": "PET-MAD relaxed 51 starts, of which 51 kept this phase, and r²SCAN+rVV10 refined 2.", "r²SCAN+rVV10": {"a_b_c_A": [5.233, 5.017, 5.044], "volume_per_cation_site_A3": 33.11, "by_element": {"Sn": {"coordination": 6.6, "bond_A": 2.118, "bader_charge_e": 2.6}, "Hf": {"coordination": 6.8, "bond_A": 2.132, "bader_charge_e": 2.73}, "O": {"coordination": 3.4, "bond_A": 2.13, "bader_charge_e": -1.36}}, "mean_anion_shifts_from_fluorite_A": {"tetragonal_along_a": 0.353, "polar_along_c": 0.284, "antipolar_along_c": 0.286}, "rms_shift_from_the_pure_phase_A": 0.03}, "r²SCAN": {"a_b_c_A": [5.25, 5.029, 5.061]}, "PBEsol": {"a_b_c_A": [5.231, 5.017, 5.044]}, "LDA": {"a_b_c_A": [5.184, 4.977, 4.999]}, "gap_eV": {"r²SCAN+rVV10": 4.51, "r²SCAN": 4.49, "PBEsol": 3.79, "LDA": 3.86, "HSE06": 5.61}}, "monoclinic (P2₁/c)": {"search": "PET-MAD relaxed 51 starts, of which 51 kept this phase, and r²SCAN+rVV10 refined 2.", "r²SCAN+rVV10": {"a_b_c_A": [5.264, 5.091, 5.18], "angles_deg": [90.0, 90.0, 99.2], "volume_per_cation_site_A3": 34.26, "by_element": {"Sn": {"coordination": 6.6, "bond_A": 2.113, "bader_charge_e": 2.61}, "Hf": {"coordination": 6.7, "bond_A": 2.126, "bader_charge_e": 2.72}, "O": {"coordination": 3.4, "bond_A": 2.127, "bader_charge_e": -1.36}}}, "r²SCAN": {"a_b_c_A": [5.299, 5.114, 5.177], "angles_deg": [90.0, 90.0, 99.4]}, "PBEsol": {"a_b_c_A": [5.275, 5.098, 5.174], "angles_deg": [90.0, 90.0, 99.5]}, "LDA": {"a_b_c_A": [5.218, 5.049, 5.14], "angles_deg": [90.0, 90.0, 99.5]}, "gap_eV": {"r²SCAN+rVV10": 4.37, "r²SCAN": 4.35, "PBEsol": 3.67, "LDA": 3.73, "HSE06": 5.46}, "last_filled_and_first_empty_levels'_shifts_from_the_polar_phase_eV": {"HSE06": [0.05, -0.11]}}, "antipolar orthorhombic (Pbca)": {"search": "PET-MAD relaxed 51 starts, of which 51 kept this phase, and r²SCAN+rVV10 refined 2.", "r²SCAN+rVV10": {"a_b_c_A": [5.218, 4.991, 5.048], "volume_per_cation_site_A3": 32.87, "by_element": {"Sn": {"coordination": 6.9, "bond_A": 2.128, "bader_charge_e": 2.61}, "Hf": {"coordination": 6.9, "bond_A": 2.134, "bader_charge_e": 2.73}, "O": {"coordination": 3.5, "bond_A": 2.132, "bader_charge_e": -1.36}}}, "r²SCAN": {"a_b_c_A": [5.228, 5.006, 5.062]}, "PBEsol": {"a_b_c_A": [5.218, 4.992, 5.047]}, "LDA": {"a_b_c_A": [5.176, 4.95, 5.002]}, "gap_eV": {"r²SCAN+rVV10": 4.61, "r²SCAN": 4.56, "PBEsol": 3.91, "LDA": 3.98, "HSE06": 5.73}, "last_filled_and_first_empty_levels'_shifts_from_the_polar_phase_eV": {"HSE06": [-0.12, -0.01]}}, "tetragonal (P4₂/nmc)": {"search": "PET-MAD relaxed 67 starts, of which 61 kept this phase, and r²SCAN+rVV10 refined 8.", "r²SCAN+rVV10": {"a_b_c_A": [5.184, 5.048, 5.048], "volume_per_cation_site_A3": 33.02, "by_element": {"Sn": {"coordination": 5.4, "bond_A": 2.054, "bader_charge_e": 2.59}, "Hf": {"coordination": 6.6, "bond_A": 2.137, "bader_charge_e": 2.74}, "O": {"coordination": 3.3, "bond_A": 2.135, "bader_charge_e": -1.37}}, "rms_shift_from_the_pure_phase_A": 0.06, "share_of_Hf_and_Zr_with_eight_bonds_of_those_that_vacancies_allow": 1}, "r²SCAN": {"a_b_c_A": [5.214, 5.064, 5.079]}, "PBEsol": {"a_b_c_A": [5.174, 5.047, 5.047]}, "LDA": {"a_b_c_A": [5.106, 5.005, 5.005]}, "gap_eV": {"r²SCAN+rVV10": 4.87, "r²SCAN": 4.89, "PBEsol": 4.13, "LDA": 4.13, "HSE06": 5.97}, "last_filled_and_first_empty_levels'_shifts_from_the_polar_phase_eV": {"HSE06": [-0.15, 0.2]}}, "non-polar orthorhombic (Pbcn)": {"search": "PET-MAD relaxed 51 starts, of which 51 kept this phase, and r²SCAN+rVV10 refined 2.", "r²SCAN+rVV10": {"a_b_c_A": [5.712, 4.898, 5.203], "volume_per_cation_site_A3": 36.4, "by_element": {"Sn": {"coordination": 5.9, "bond_A": 2.066, "bader_charge_e": 2.62}, "Hf": {"coordination": 5.9, "bond_A": 2.081, "bader_charge_e": 2.74}, "O": {"coordination": 2.9, "bond_A": 2.081, "bader_charge_e": -1.37}}}, "r²SCAN": {"a_b_c_A": [5.739, 4.902, 5.221]}, "PBEsol": {"a_b_c_A": [5.715, 4.903, 5.2]}, "LDA": {"a_b_c_A": [5.646, 4.88, 5.148]}, "gap_eV": {"r²SCAN+rVV10": 4.99, "r²SCAN": 4.93, "PBEsol": 4.26, "LDA": 4.37, "HSE06": 6.11}, "last_filled_and_first_empty_levels'_shifts_from_the_polar_phase_eV": {"HSE06": [-0.39, 0.11]}}}, "r²SCAN+rVV10_structure_of_the_polar_phase": {"cell_A": [[10.466, 0.0, 0.0], [0.0, 10.033, 0.0], [0.0, 0.0, 10.089]], "fractional_positions": {"Sn": "0.0186 0.0065 0.0047", "Hf": "0.0164 0.0089 0.4990; 0.9843 0.2414 0.2495; 0.9828 0.2407 0.7497; 0.0159 0.5091 0.9995; 0.0160 0.5085 0.5006; 0.9832 0.7398 0.2506; 0.9840 0.7425 0.7498; 0.2352 0.0085 0.2509; 0.2326 0.0092 0.7498; 0.2662 0.2416 0.9998; 0.2664 0.2415 0.5000; 0.2337 0.5087 0.2502; 0.2333 0.5089 0.7498; 0.2661 0.7407 0.0002; 0.2663 0.7412 0.5002; 0.5158 0.0091 0.9996; 0.5164 0.0089 0.5001; 0.4842 0.2412 0.2499; 0.4834 0.2415 0.7496; 0.5162 0.5092 0.9994; 0.5164 0.5088 0.5001; 0.4839 0.7409 0.2501; 0.4834 0.7416 0.7499; 0.7336 0.0081 0.2493; 0.7338 0.0092 0.7498; 0.7658 0.2414 0.9985; 0.7664 0.2410 0.4991; 0.7336 0.5080 0.2497; 0.7340 0.5094 0.7500; 0.7657 0.7425 0.0006; 0.7663 0.7414 0.5001", "O": "0.1329 0.1441 0.1251; 0.1178 0.1458 0.3750; 0.1327 0.1460 0.6253; 0.1147 0.1439 0.8759; 0.0658 0.4111 0.1812; 0.1843 0.4113 0.4318; 0.0655 0.4113 0.6818; 0.1840 0.4108 0.9313; 0.1327 0.6452 0.1252; 0.1170 0.6450 0.3754; 0.1328 0.6456 0.6252; 0.1168 0.6452 0.8750; 0.0662 0.9100 0.1849; 0.1849 0.9114 0.4320; 0.0655 0.9114 0.6802; 0.1836 0.9108 0.9318; 0.3832 0.1049 0.1252; 0.3677 0.1049 0.3753; 0.3826 0.1049 0.6250; 0.3659 0.1056 0.8748; 0.3152 0.3384 0.1820; 0.4344 0.3391 0.4314; 0.3156 0.3393 0.6815; 0.4340 0.3393 0.9316; 0.3827 0.6045 0.1251; 0.3671 0.6048 0.3751; 0.3828 0.6051 0.6250; 0.3668 0.6048 0.8751; 0.3160 0.8387 0.1818; 0.4344 0.8389 0.4316; 0.3151 0.8391 0.6821; 0.4332 0.8395 0.9313; 0.6335 0.1448 0.1247; 0.6173 0.1450 0.3746; 0.6329 0.1456 0.6247; 0.6154 0.1454 0.8748; 0.5658 0.4108 0.1809; 0.6839 0.4107 0.4311; 0.5657 0.4115 0.6817; 0.6841 0.4118 0.9310; 0.6327 0.6450 0.1251; 0.6172 0.6449 0.3749; 0.6330 0.6453 0.6250; 0.6166 0.6459 0.8750; 0.5656 0.9107 0.1811; 0.6843 0.9110 0.4311; 0.5652 0.9112 0.6813; 0.6834 0.9114 0.9315; 0.8845 0.1034 0.1214; 0.8673 0.1048 0.3729; 0.8828 0.1049 0.6232; 0.8638 0.1081 0.8724; 0.8156 0.3370 0.1819; 0.9345 0.3388 0.4311; 0.8156 0.3398 0.6803; 0.9333 0.3408 0.9306; 0.8824 0.6037 0.1252; 0.8668 0.6042 0.3754; 0.8832 0.6054 0.6254; 0.8668 0.6078 0.8753; 0.8156 0.8381 0.1823; 0.9343 0.8386 0.4319; 0.8156 0.8394 0.6813; 0.9336 0.8412 0.9322"}}, "notes_on_the_results": {"doubts": ["Of the Hf and Zr that could have eight bonds in the tetragonal cell, fewer keep them in r²SCAN (65%) than in r²SCAN+rVV10 (100%). So that cell has distorted there, and part of the difference between the functionals is one of structure."]}, "run_times": ["one phase's search with PET-MAD, and its r²SCAN+rVV10 relaxations in our DFT code, 3 runs (96 atoms): 225 to 819 s each on 4 vCPUs (AMD EPYC).", "one phase's search with PET-MAD, and its r²SCAN+rVV10 relaxations in our DFT code, 7 runs (96 atoms): 168 to 518 s each on 8 vCPUs (AMD EPYC).", "tighter r²SCAN+rVV10 relaxations of the phases in our DFT code, 5 runs (96 atoms): 55 to 358 s each on 8 vCPUs (AMD EPYC, Intel Xeon).", "r²SCAN+rVV10 single points in our DFT code, with a search for lower electronic states and Bader charges (96 atoms): 1,025 s on 16 vCPUs (AMD EPYC).", "the phases, bands and saddle relaxed again in r²SCAN, in our DFT code, with steps from PET-MAD (96 atoms): 2,945 s on 8 vCPUs (AMD EPYC).", "tighter r²SCAN relaxations of the phases in our DFT code (96 atoms): 767 s on 8 vCPUs (AMD EPYC).", "r²SCAN single points in our DFT code, with a search for lower electronic states (96 atoms): 694 s on 16 vCPUs (Intel Xeon 6975P-C).", "the phases, bands and saddle relaxed again in PBEsol, in our DFT code, with steps from PET-MAD (96 atoms): 1,744 s on 8 vCPUs (AMD EPYC).", "tighter PBEsol relaxations of the phases in our DFT code (96 atoms): 184 s on 8 vCPUs (AMD EPYC).", "PBEsol single points in our DFT code, with a search for lower electronic states (96 atoms): 181 s on 16 vCPUs (AMD EPYC).", "the phases, bands and saddle relaxed again in LDA, in our DFT code, with steps from PET-MAD (96 atoms): 2,687 s on 8 vCPUs (AMD EPYC).", "tighter LDA relaxations of the phases in our DFT code (96 atoms): 426 s on 8 vCPUs (Intel Xeon).", "LDA single points in our DFT code, with a search for lower electronic states (96 atoms): 145 s on 16 vCPUs (AMD EPYC).", "HSE06 single points in our DFT code, with a search for lower electronic states (96 atoms): 79 s on one H200.", "HSE06 single points in our DFT code, with a search for lower electronic states (96 atoms): 95 s on one H100."]}